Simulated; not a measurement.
{"material": "amorphous La₂Si₂O₇", "defect": "N in place of O", "method": "These results are calculated by density functional theory, in the hybrid HSE06 unless a key names another functional. The film is modelled by 6 periodic cells, with no surface, which were chosen from 8 for a low energy, a wide gap and few dangling bonds. First the learned potential PET-MAD-S 1.6 quenched them from the melt at about 70 K/ps, with springs to keep hot anions from pairing. r²SCAN then aged each by keeping whichever of over 100 local disturbances lowered it, and r²SCAN+rVV10 relaxed it to zero stress. Plain r²SCAN then relaxed its atoms once more. Each site is a random O atom of a cell. The film only relaxes about the defect, and isn't melted or annealed with it, so an impurity that was there during growth may be bonded otherwise. Our plane-wave PAW DFT code relaxed each charge at fixed volume and spin, first in r²SCAN (500 eV) from distorted starts and from the neighbouring charges' structures, and then in HSE06 (450 eV) from the best of those, at Γ. Spin–orbit coupling and zero-point motion are left out. Charged cells have Kumagai and Oba's correction, and vertical levels that of Gake et al., both in our own code, with the film's dielectric constants from perturbation theory in r²SCAN, at Γ in one to three of its cells.", "known_error": "In our tests, mostly on vacancies, H and main-group guests in oxides and nitrides, a site's thermodynamic level in HSE06 moved by 0.05 eV in VASP at the same structures (root mean square), by 0.2 in a cell four times as large, and by 0.2 with 60% more starts, which moved a mean of six sites by 0.1. Most hardly moved, and a few by 1 eV or more. Those starts moved HSE06's vertical levels by 0.4 eV, and formation energies in both HSE06 and r²SCAN by 0.2, apart from two sites in Si₃N₄. Where we compared them, HSE06's gaps of such cells lay from about 1.5 eV under measured ones (SiO₂ and AlN) to about 1 over (Nb₂O₅), so whether a level near an edge is in a real film's gap isn't settled.", "check_against_measurements": "In HSE06, eleven vertical levels in amorphous oxides were 0.9 eV from measured absorption, photoemission and detrapping energies (root mean square), which misses our bar of 0.6, though an absorption also has the attraction that these leave out. The error in a change was 1.2 eV, against 2.1 for predicting none. HSE06's thermodynamic levels in two silicate glasses failed against redox potentials in melts: under 80% of pairs were in order, and changes were worse than predicting none. A melt compensates each charge and these cells don't, and the errors follow the defect's charge, by about 1 eV for each unit.", "definitions": "A level is the Fermi level at which two relaxed charges are equal in energy, whatever barrier lies between them. A vertical level keeps the atoms of its first charge, and has no attraction between electron and hole. Each method's edges are its own highest filled and lowest empty levels of the same cell with nothing added. They can be tail states, and they and the film's own traps can lie on the miscoordinated atoms that a fast quench leaves. U is the level at which a charge gains an electron less that at which it loses one. It is given only at sites where every carrier is on or beside the defect, so its mean needn't be the difference of the mean levels. A carrier counts as spread if under about half of it lies in a sphere of 15 atoms' volume. So small a cell can't hold a shallow, hydrogen-like state. A state with no unpaired electron is spin-restricted. Each method has its own state of each charge, which is the lowest that it found, except that one with a spread carrier has to be 0.7 eV lower to count, and one with a carrier trapped elsewhere 0.5 eV. Charges that weren't tried can be lower, as the film itself can trap further carriers. A bond is any contact within 0.45 Å of the covalent radii's sum that no third atom bridges at over 80°. Formation energies have the Fermi level at the method's own valence edge, and exchange atoms with N₂ molecules and O₂ molecules. They leave out what the glass itself gained, where undoing the defect shows a gain. An atom's spin or share is that in its Voronoi cell.", "charges_tried": ["+1", "0", "−1"], "site": "5 of 6", "place_angstrom": [6.47, 0.42, 4.32], "bonds_of_the_O_that_was_there_in_r2scan": "Si at 1.61, La at 2.37, La at 2.51 Å", "the_host_cells_atoms_by_number_of_bonds_in_r2scan": {"La": {"7": 4, "8": 13, "9": 3}, "O": {"2": 2, "3": 37, "4": 31}, "Si": {"4": 20}}, "structure_before_relaxing_made_from_the_r2scan_host": {"lattice_angstrom": [[11.786, 0.058, 0.11], [0.051, 11.281, -0.24], [0.107, -0.241, 11.636]], "positions_angstrom": {"La1": [4.78, 4.21, 3.66], "La2": [4.64, 8.33, 8.77], "La3": [4.33, 10.48, 3.99], "La4": [0.31, 7.92, 4.21], "La5": [5.18, 3.74, 9.41], "La6": [7.48, 11.22, 8.01], "La7": [5.59, -0.11, 11.48], "La8": [0.71, 4.44, 2.29], "La9": [8.58, 6.7, 8.09], "La10": [9.68, 0.58, 11.57], "La11": [11.52, 8.8, 8.54], "La12": [2.45, 5.19, 6.98], "La13": [11.77, 4.0, 9.86], "La14": [10.41, 7.96, 0.88], "La15": [6.3, 6.34, 0.72], "La16": [2.99, 0.35, 8.51], "La17": [12.07, 11.17, 2.31], "La18": [8.87, 5.41, 3.88], "La19": [8.49, 3.2, 6.7], "La20": [7.99, 10.57, 2.6], "O21": [4.79, 10.36, 1.65], "O22": [6.49, 4.02, 1.76], "O23": [2.78, 7.4, 10.29], "O24": [6.23, 8.9, 3.96], "O25": [8.56, 5.87, 1.37], "O26": [8.06, 9.65, 6.59], "O27": [0.55, 6.13, 5.84], "O28": [2.44, 9.76, 0.33], "O29": [11.92, 0.78, 7.49], "O30": [6.97, 8.13, 9.32], "O31": [4.5, 5.45, 10.89], "O32": [4.48, 1.74, 5.13], "O33": [2.77, 1.44, 0.52], "O34": [9.53, 3.14, 4.54], "O35": [11.97, 8.89, 2.26], "O36": [10.41, 8.49, 6.34], "O37": [2.8, 3.29, 2.46], "O38": [3.59, 2.59, 7.53], "O39": [2.21, 9.66, 9.34], "O40": [0.2, 4.15, 7.41], "O41": [1.77, 1.69, 9.85], "O42": [11.02, 6.5, 8.27], "O43": [6.56, 6.21, 3.85], "O44": [0.2, 0.73, 0.2], "O45": [4.75, 5.94, 8.18], "O46": [3.5, 8.15, 1.96], "O47": [9.35, 1.18, 7.39], "O48": [9.44, 8.17, 9.94], "O49": [12.16, 8.43, 10.85], "O50": [7.64, 8.42, 0.37], "O51": [4.57, 5.13, 5.78], "O52": [6.71, 3.13, 4.75], "O53": [9.6, 1.11, 2.65], "O54": [2.24, 4.91, 9.64], "O55": [4.41, 5.82, 2.05], "O56": [9.76, 5.34, 6.28], "O57": [11.77, 2.39, 3.24], "O58": [9.77, 10.25, 0.97], "O59": [2.67, 7.62, 7.2], "O60": [8.24, 7.52, 5.2], "O61": [10.84, 5.45, 0.23], "O62": [4.05, 9.81, 6.74], "O63": [7.81, 10.37, 10.43], "O64": [10.66, 1.94, 9.59], "O65": [0.79, 3.28, 0.23], "O66": [5.9, 7.36, 6.23], "O67": [2.18, 6.11, 0.66], "O68": [10.77, 6.39, 3.15], "O69": [6.58, 1.52, 6.77], "O70": [4.89, 1.89, 2.09], "O71": [7.13, 4.95, 10.31], "O72": [6.96, 5.07, 7.14], "O73": [2.68, 8.84, 4.7], "O74": [7.47, 2.58, 9.24], "O75": [2.68, 0.6, 3.01], "O76": [1.42, 9.88, 6.72], "O77": [2.5, 3.5, 5.28], "O78": [9.9, 3.74, 2.1], "O79": [10.26, 10.76, 8.91], "O80": [7.21, 1.38, 1.05], "O81": [5.1, -0.34, 9.29], "O82": [2.03, 6.26, 3.23], "O83": [5.51, 2.39, 11.3], "O84": [0.24, 10.82, 4.57], "O85": [9.04, 3.42, 11.34], "O86": [2.29, 0.83, 6.03], "O87": [9.29, 4.47, 8.9], "O88": [9.38, 9.58, 4.1], "O89": [4.91, 8.66, 11.22], "Si90": [6.12, 2.6, 1.15], "Si91": [6.63, 7.56, 4.73], "Si92": [2.94, 5.83, 10.77], "Si93": [0.93, 11.26, 5.9], "Si94": [3.02, 6.6, 2.03], "Si95": [10.56, 0.88, 8.4], "Si96": [10.17, 2.49, 3.23], "Si97": [5.58, 5.83, 6.78], "Si98": [6.15, 1.7, 5.23], "Si99": [3.16, 2.26, 5.98], "Si100": [2.76, 8.93, 6.3], "Si101": [3.22, 1.8, 2.07], "Si102": [3.91, 9.25, 0.87], "Si103": [1.92, 8.78, 10.65], "Si104": [1.44, 1.59, 11.42], "Si105": [9.08, 8.95, 5.56], "Si106": [8.24, 3.81, 9.94], "Si107": [8.0, 8.72, 10.49], "Si108": [11.24, 5.53, 6.93], "Si109": [9.53, 4.71, 0.82], "N110": [6.47, 0.42, 4.32]}}, "gap_in_hse06_ev": 5.53, "gap_in_r2scan_ev": 4.51, "levels": [{"charges": "+1/0", "above_valence_edge_in_hse06_ev": 1.0, "below_conduction_edge_in_hse06_ev": 4.53, "above_valence_edge_in_r2scan_ev": 0.47}, {"charges": "0/−1", "above_valence_edge_in_hse06_ev": 2.01, "below_conduction_edge_in_hse06_ev": 3.52, "above_valence_edge_in_r2scan_ev": 1.44}], "vertical_levels": [{"from_charge": "+1", "to_charge": "0", "above_valence_edge_in_hse06_ev": 2.6, "below_conduction_edge_in_hse06_ev": 2.93}, {"from_charge": "0", "to_charge": "+1", "above_valence_edge_in_hse06_ev": -0.33, "below_conduction_edge_in_hse06_ev": 5.86, "notes_on_hse06": ["Here it lies within the valence band."]}, {"from_charge": "0", "to_charge": "−1", "above_valence_edge_in_hse06_ev": 3.64, "below_conduction_edge_in_hse06_ev": 1.89}, {"from_charge": "−1", "to_charge": "0", "above_valence_edge_in_hse06_ev": 0.1, "below_conduction_edge_in_hse06_ev": 5.43}], "u_by_charge_in_hse06_ev": {"0": 1.0}, "states_in_hse06": [{"charge": "+1", "unpaired_electrons": 2, "carriers": "on or beside the defect", "lowest_of_the_charges_tried_at_fermi_levels": "below 1.00 eV", "formation_energy_in_hse06_ev": 4.55, "formation_energy_in_r2scan_ev": 4.94, "correction_included_in_hse06_ev": 0.12, "bonds_of_the_added_N": "Si at 1.78, La at 2.59, La at 3.04 Å", "atoms_with_most_spin": [{"atom": "N110", "spin": 1.78}], "other_minima": [{"uncorrected_energy_over_this_in_hse06_ev": 0.15, "unpaired_electrons": 0}], "unpaired_electrons_tried_in_either_method": [0, 2], "starts": {"HSE06": 2, "r²SCAN": 13}, "largest_force_ev_per_angstrom": 0.03, "relaxed_positions_of_atoms_that_moved_over_0.15_angstrom": {"La3": [4.16, 10.3, 3.92], "La20": [8.06, 10.36, 2.34], "O26": [8.08, 9.81, 6.5], "O28": [2.7, 9.77, 0.08], "O31": [4.47, 5.3, 10.89], "O32": [4.45, 1.54, 5.17], "O34": [9.36, 3.16, 4.47], "O39": [2.17, 9.59, 9.21], "O46": [3.29, 8.27, 2.05], "O52": [6.55, 3.21, 4.82], "O55": [4.42, 6.01, 2.04], "O89": [5.05, 8.2, 11.42], "Si98": [6.06, 1.81, 5.36], "Si102": [3.99, 9.12, 0.87], "N110": [6.71, 0.58, 4.25]}}, {"charge": "0", "unpaired_electrons": 1, "carriers": "on or beside the defect", "lowest_of_the_charges_tried_at_fermi_levels": "above 1.00 eV and below 2.01 eV", "formation_energy_in_hse06_ev": 5.56, "formation_energy_in_r2scan_ev": 5.4, "bonds_of_the_added_N": "Si at 1.70, La at 2.42, La at 2.56 Å", "atoms_with_most_spin": [{"atom": "N110", "spin": 0.88}], "unpaired_electrons_tried_in_either_method": [1], "starts": {"HSE06": 1, "r²SCAN": 17}, "largest_force_ev_per_angstrom": 0.032}, {"charge": "−1", "unpaired_electrons": 0, "lowest_of_the_charges_tried_at_fermi_levels": "above 2.01 eV", "formation_energy_in_hse06_ev": 7.56, "formation_energy_in_r2scan_ev": 6.85, "correction_included_in_hse06_ev": 0.07, "bonds_of_the_added_N": "Si at 1.67, La at 2.46, La at 2.47, La at 2.62 Å", "unpaired_electrons_tried_in_either_method": [0], "starts": {"HSE06": 1, "r²SCAN": 8}, "largest_force_ev_per_angstrom": 0.053, "relaxed_positions_of_atoms_that_moved_over_0.15_angstrom": {"La4": [0.47, 7.85, 4.13], "La5": [5.36, 3.73, 9.26], "La6": [7.0, 11.02, 7.34], "La14": [10.31, 8.03, 0.79], "La20": [7.9, 10.87, 2.92], "O26": [8.34, 9.19, 6.93], "O29": [11.62, 0.8, 7.25], "O32": [4.37, 1.93, 5.13], "O35": [11.82, 8.89, 2.25], "O36": [10.69, 8.5, 6.08], "O38": [3.45, 2.69, 7.55], "O42": [10.96, 6.61, 8.18], "O43": [6.68, 6.17, 3.77], "O47": [9.02, 0.95, 7.45], "O60": [8.39, 7.62, 4.93], "O64": [10.49, 1.99, 9.4], "O66": [6.07, 7.33, 6.11], "O68": [10.92, 6.27, 3.18], "O69": [6.27, 1.98, 7.08], "O74": [7.53, 2.75, 9.25], "O76": [1.46, 10.02, 6.78], "O77": [2.34, 3.6, 5.32], "O79": [10.45, 10.74, 8.97], "O84": [0.39, 10.75, 4.49], "O86": [2.2, 0.94, 6.09], "O88": [9.26, 10.01, 4.41], "O89": [4.83, 8.8, 11.15], "Si91": [6.74, 7.56, 4.59], "Si95": [10.38, 0.81, 8.33], "Si98": [6.01, 1.78, 5.48], "Si99": [3.04, 2.38, 6.0], "Si105": [9.22, 8.94, 5.59], "Si106": [8.33, 3.93, 9.98], "N110": [6.41, 0.21, 5.06]}}]}